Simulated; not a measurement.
{"formula": "C12H14N6Ni", "space_group": "P-1", "property": "orbital make-up of the electronic states", "method": {"name": "r²SCAN+rVV10, with Löwdin's projections of the states", "program": "our DFT code", "known_error": "In our tests on 61 crystals, our DFT code and VASP agreed within 0.05 eV on a centre and 1 point on a share nine times in ten, but another choice of orbitals often changes a share by 10 to 60% of itself, and typically moves a centre by 0.1 eV, or by 0.3 for an early metal's d and 0.7 for a metal's p."}, "notes": ["Our DFT code projects the states on free atoms' orbitals, made orthogonal by Löwdin's method, and our own script averages over energy, so counts and shares are approximate.", "A shell's centre is the mean energy of the middle 80% of its filled states, over all its element's atoms, and its marks are the means around their 10% and 90% points. Its count includes its share of the bonds, so a formally empty shell has one too.", "What a shell has below the lowest energy that is counted, as in the 2s bands of N, O and F, is left out, so its count can be short.", "Energies are from the valence-band top, and states are counted down to −12 eV. A shell may have gaps between its marks, so its centre is a mean and needn't be a level. Weight in a distant band can pull a mark far out, and the centre too.", "The shares of the highest filled and the lowest empty state are means over any states that are degenerate with them. Those within 0.3 eV can differ, since a flatter band nearby can outweigh that state.", "The rest of the states lies in shells that aren't named, such as most elements' outer s, or in no orbital, as between the atoms. Most metals' empty p shells aren't projected on, so their neighbours' counts and shares take in part of that weight.", "The remaining notes are on the crystal's structure and ground state.", "In a crystal of molecules, the gap in r²SCAN+rVV10 was typically 35 to 45% narrower than by G₀W₀ in our tests."], "values": {"filled_shells": {"Ni 3d": {"electrons_per_atom": 8.6, "centre_eV": -1.53, "lower_mark_eV": -5.2, "upper_mark_eV": -0.1}, "C 2p": {"electrons_per_atom": 2.7, "centre_eV": -4.73, "lower_mark_eV": -8.8, "upper_mark_eV": -1.8}, "N 2p": {"electrons_per_atom": 3.7, "centre_eV": -4.8, "lower_mark_eV": -9.1, "upper_mark_eV": -2.2}, "H 1s": {"electrons_per_atom": 0.6, "centre_eV": -6.62, "lower_mark_eV": -9.7, "upper_mark_eV": -3.5}}, "shares_within_0.3_eV_of_the_valence_band_top_percent": {"Ni 3d": 78, "C 2p": 12, "N 2p": 1, "the rest": 9}, "shares_within_0.3_eV_of_the_conduction_band_bottom_percent": {"C 2p": 58, "N 2p": 24, "H 1s": 3, "the rest": 15}, "shares_of_the_highest_filled_state_percent": {"Ni 3d": 71, "C 2p": 21, "N 2p": 1, "the rest": 8}, "shares_of_the_lowest_empty_state_percent": {"C 2p": 59, "N 2p": 22, "H 1s": 4, "the rest": 16}}, "structure": {"cell": {"a": 6.146, "b": 7.123, "c": 7.822, "alpha": 72.66, "beta": 89.58, "gamma": 79.39}, "sites": [["Ni", "1a", 0, 0, 0], ["C", "2i", 0.0644, 0.3805, 0.1758], ["C", "2i", 0.1366, 0.4848, 0.8612], ["C", "2i", 0.1328, 0.2539, 0.3646], ["C", "2i", 0.1919, 0.83, 0.1841], ["C", "2i", 0.201, 0.3654, 0.0352], ["C", "2i", 0.2067, 0.9673, 0.8372], ["N", "2i", 0.308, 0.72, 0.3031], ["N", "2i", 0.3351, 0.9446, 0.7316], ["N", "2i", 0.3493, 0.2893, 0.4216], ["H", "2i", 0.01, 0.2867, 0.4581], ["H", "2i", 0.1555, 0.0943, 0.3785], ["H", "2i", 0.2445, 0.4713, 0.7532], ["H", "2i", 0.3581, 0.2607, 0.0608], ["H", "2i", 0.3493, 0.4411, 0.3916], ["H", "2i", 0.3835, 0.2197, 0.5562], ["H", "2i", 0.4769, 0.2224, 0.3581]], "relaxed_in": "r²SCAN+rVV10", "starting_structure": "a measured one from the Crystallography Open Database"}, "ground_state": {"method": "r²SCAN+rVV10", "program": "our DFT code", "energy_above_hull_meV_per_atom": 193, "magnetic_order": "none"}, "notes_on_the_results": {"notes": ["The remaining notes are on the crystal's structure and ground state.", "Its volume ends 5% smaller than in the measured structure from which it began. The calculation leaves out thermal and zero-point expansion."]}, "run_times": {"this_property": ["Our DFT code, r²SCAN+rVV10 single point with density of states (33 atoms, 4×4×4 k-mesh, 648-point k-mesh for the density of states): 48 s on 16 vCPUs (AMD EPYC)."]}}